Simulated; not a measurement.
{"material": "amorphous Sc₂O₃ on GaN", "family": "amorphous insulators on GaN and silicon carbide", "design": {"channel": "GaN", "host": "Sc", "guest": null, "share": 0.3, "nitrogen": 0}, "what": "one periodic stack of amorphous Sc₂O₃ and GaN(0001), with two interfaces", "formula": "Ga120Sc44H18N120O75", "method": "Quenched from the melt with the learned potential PET-MAD, and partly relaxed in r²SCAN with the channel's inner planes held. The barriers use this stack's line-up, HSE06 edges for the channel, and dielectric-dependent PBE0 edges for the vibrating glass. The channel is two mirrored halves, whose backs are capped with hydrogen and face each other across a gap.", "check_against_measurements": {"summary": "Barriers for holes were compared with 18 photoemission values from three groups, mostly of simple oxides on GaN. A change of insulator within one group's values was 0.63 eV off, against 1.03 eV for predicting no change, but among the metal oxides alone it was hardly better than predicting no change. Barriers for electrons failed the same check (1.6 eV off, no better than no change), and oxynitrides, the interface's own dipole and the other properties are unchecked.", "properties": {"barrier for holes": {"bar": "missed, with an error in a change of 0.63 eV, where 0.5 was allowed and predicting no change gives 1.03", "least_change_taken_as_resolved": "0.65 eV"}}, "failed": {"barrier for electrons": "an error in a change of 1.63 eV, against a bar of 0.50 and 1.60 for predicting no change"}}, "caveats": ["The hybrid's gaps of these glasses can miss those of real films by about 2 eV either way. Silica's is 9.9 eV against a measured 8.9 (Afanas'ev and Stesmans, 2000), and MgO's barriers on GaN are 2.3 eV for holes and 0.1 for electrons, against a measured 1.2 and 2.8 (Supardan and colleagues, 2019)."], "caution": "Some of these results are doubtful; see the notes after them.", "quench_ps": 13.8, "barriers_ev": {"electrons": 2.081, "holes": 0.542}, "r2scan_gap_at_one_k_point_ev": 2.093, "largest_force_left_ev_angstrom": 0.351, "structure_from_learned_potential": {"lattice_angstrom": [[9.567, 5.524, 0.0], [-9.567, 5.524, 0.0], [0.0, 0.0, 47.091]], "sites_fractional": [["Ga", 0.9991, 0.4974, 0.5947], ["Ga", 0.1711, 0.8372, 0.5945], ["Ga", 0.0028, 0.0021, 0.5956], ["Ga", 0.1683, 0.3327, 0.5952], ["Ga", 0.3405, 0.6667, 0.5953], ["Ga", 0.336, 0.1688, 0.5936], ["Ga", 0.504, 0.5026, 0.5958], ["Ga", 0.6696, 0.8344, 0.5972], ["Ga", 0.5058, 0.0016, 0.5948], ["Ga", 0.6713, 0.3352, 0.5969], ["Ga", 0.8349, 0.6656, 0.5956], ["Ga", 0.8358, 0.1663, 0.5965], ["N", 0.1704, 0.6667, 0.5829], ["N", 0.3387, 0.0022, 0.5815], ["N", 0.168, 0.1662, 0.5812], ["N", 0.3358, 0.4988, 0.582], ["N", 0.5043, 0.8342, 0.5822], ["N", 0.5055, 0.3366, 0.5823], ["N", 0.6684, 0.669, 0.5823], ["N", 0.8338, 0.9997, 0.5824], ["N", 0.6715, 0.1696, 0.5824], ["N", 0.8355, 0.501, 0.5816], ["N", 0.0025, 0.8341, 0.5825], ["N", 0.0013, 0.3317, 0.5821], ["Ga", 0.1672, 0.6665, 0.5409], ["Ga", 0.3342, 0.0002, 0.5402], ["Ga", 0.1664, 0.1664, 0.5402], ["Ga", 0.3337, 0.4996, 0.5406], ["Ga", 0.501, 0.8334, 0.5407], ["Ga", 0.5015, 0.3344, 0.5408], ["Ga", 0.6668, 0.6673, 0.5409], ["Ga", 0.8329, 0.9998, 0.541], ["Ga", 0.6678, 0.1677, 0.5409], ["Ga", 0.8333, 0.5, 0.5405], ["Ga", 1.0, 0.8334, 0.5408], ["Ga", 0.9999, 0.3326, 0.5406], ["N", 0.0, 0.5, 0.5271], ["N", 0.1667, 0.8333, 0.5271], ["N", 0.0, 0.0, 0.5271], ["N", 0.1667, 0.3333, 0.5271], ["N", 0.3333, 0.6667, 0.5271], ["N", 0.3333, 0.1667, 0.5271], ["N", 0.5, 0.5, 0.5271], ["N", 0.6667, 0.8333, 0.5271], ["N", 0.5, 0.0, 0.5271], ["N", 0.6667, 0.3333, 0.5271], ["N", 0.8333, 0.6667, 0.5271], ["N", 0.8333, 0.1667, 0.5271], ["Ga", 0.0, 0.5, 0.4855], ["Ga", 0.1667, 0.8333, 0.4855], ["Ga", 0.0, 0.0, 0.4855], ["Ga", 0.1667, 0.3333, 0.4855], ["Ga", 0.3333, 0.6667, 0.4855], ["Ga", 0.3333, 0.1667, 0.4855], ["Ga", 0.5, 0.5, 0.4855], ["Ga", 0.6667, 0.8333, 0.4855], ["Ga", 0.5, 0.0, 0.4855], ["Ga", 0.6667, 0.3333, 0.4855], ["Ga", 0.8333, 0.6667, 0.4855], ["Ga", 0.8333, 0.1667, 0.4855], ["N", 0.1667, 0.6667, 0.4719], ["N", 0.3333, 1.0, 0.4719], ["N", 0.1667, 0.1667, 0.4719], ["N", 0.3333, 0.5, 0.4719], ["N", 0.5, 0.8333, 0.4719], ["N", 0.5, 0.3333, 0.4719], ["N", 0.6667, 0.6667, 0.4719], ["N", 0.8333, 1.0, 0.4719], ["N", 0.6667, 0.1667, 0.4719], ["N", 0.8333, 0.5, 0.4719], ["N", 0.0, 0.8333, 0.4719], ["N", 1.0, 0.3333, 0.4719], ["Ga", 0.1667, 0.6667, 0.4304], ["Ga", 0.3333, 1.0, 0.4304], ["Ga", 0.1667, 0.1667, 0.4304], ["Ga", 0.3333, 0.5, 0.4304], ["Ga", 0.5, 0.8333, 0.4304], ["Ga", 0.5, 0.3333, 0.4304], ["Ga", 0.6667, 0.6667, 0.4304], ["Ga", 0.8333, 1.0, 0.4304], ["Ga", 0.6667, 0.1667, 0.4304], ["Ga", 0.8333, 0.5, 0.4304], ["Ga", 0.0, 0.8333, 0.4304], ["Ga", 1.0, 0.3333, 0.4304], ["N", 0.0, 0.5, 0.4168], ["N", 0.1667, 0.8333, 0.4168], ["N", 0.0, 0.0, 0.4168], ["N", 0.1667, 0.3333, 0.4168], ["N", 0.3333, 0.6667, 0.4168], ["N", 0.3333, 0.1667, 0.4168], ["N", 0.5, 0.5, 0.4168], ["N", 0.6667, 0.8333, 0.4168], ["N", 0.5, 0.0, 0.4168], ["N", 0.6667, 0.3333, 0.4168], ["N", 0.8333, 0.6667, 0.4168], ["N", 0.8333, 0.1667, 0.4168], ["Ga", 0.0, 0.5, 0.3752], ["Ga", 0.1667, 0.8333, 0.3752], ["Ga", 0.0, 0.0, 0.3752], ["Ga", 0.1667, 0.3333, 0.3752], ["Ga", 0.3333, 0.6667, 0.3752], ["Ga", 0.3333, 0.1667, 0.3752], ["Ga", 0.5, 0.5, 0.3752], ["Ga", 0.6667, 0.8333, 0.3752], ["Ga", 0.5, 0.0, 0.3752], ["Ga", 0.6667, 0.3333, 0.3752], ["Ga", 0.8333, 0.6667, 0.3752], ["Ga", 0.8333, 0.1667, 0.3752], ["N", 0.1667, 0.6667, 0.3616], ["N", 0.3333, 1.0, 0.3616], ["N", 0.1667, 0.1667, 0.3616], ["N", 0.3333, 0.5, 0.3616], ["N", 0.5, 0.8333, 0.3616], ["N", 0.5, 0.3333, 0.3616], ["N", 0.6667, 0.6667, 0.3616], ["N", 0.8333, 1.0, 0.3616], ["N", 0.6667, 0.1667, 0.3616], ["N", 0.8333, 0.5, 0.3616], ["N", 0.0, 0.8333, 0.3616], ["N", 1.0, 0.3333, 0.3616], ["H", 0.3333, 1.0, 0.34], ["H", 0.1667, 0.1667, 0.34], ["H", 0.3333, 0.5, 0.34], ["H", 0.5, 0.8333, 0.34], ["H", 0.6667, 0.6667, 0.34], ["H", 0.6667, 0.1667, 0.34], ["H", 0.8333, 0.5, 0.34], ["H", 0.0, 0.8333, 0.34], ["H", 1.0, 0.3333, 0.34], ["Ga", 0.9943, 0.4994, 0.9991], ["Ga", 0.1629, 0.8271, 0.9966], ["Ga", 0.9925, 0.992, 1.0], ["Ga", 0.1638, 0.3331, 0.008], ["Ga", 0.3227, 0.6627, 0.0005], ["Ga", 0.3287, 0.1625, 0.9981], ["Ga", 0.4973, 0.4987, 0.9993], ["Ga", 0.6652, 0.8318, 0.0005], ["Ga", 0.497, 0.9977, 0.007], ["Ga", 0.66, 0.3319, 0.9983], ["Ga", 0.8299, 0.6657, 0.9981], ["Ga", 0.8324, 0.1642, 0.0002], ["N", 0.16, 0.6644, 0.0141], ["N", 0.3283, 0.9969, 0.0129], ["N", 0.1622, 0.163, 0.013], ["N", 0.3317, 0.5001, 0.0145], ["N", 0.495, 0.8292, 0.0138], ["N", 0.4921, 0.3289, 0.013], ["N", 0.6633, 0.6636, 0.0137], ["N", 0.8301, 0.9978, 0.0143], ["N", 0.6643, 0.1666, 0.0132], ["N", 0.8264, 0.4967, 0.013], ["N", 0.9997, 0.8289, 0.0129], ["N", 0.9973, 0.3345, 0.0144], ["Ga", 0.1653, 0.6667, 0.0549], ["Ga", 0.3303, 0.999, 0.0553], ["Ga", 0.1662, 0.1642, 0.0556], ["Ga", 0.3354, 0.5018, 0.0562], ["Ga", 0.4998, 0.8314, 0.0559], ["Ga", 0.4993, 0.3329, 0.0545], ["Ga", 0.6672, 0.6659, 0.0549], ["Ga", 0.8332, 0.9996, 0.0553], ["Ga", 0.6679, 0.1688, 0.0556], ["Ga", 0.8324, 0.5003, 0.0544], ["Ga", 0.9999, 0.8315, 0.0544], ["Ga", 0.9983, 0.3344, 0.0561], ["N", 0.0, 0.5, 0.0687], ["N", 0.1667, 0.8333, 0.0687], ["N", 0.0, 0.0, 0.0687], ["N", 0.1667, 0.3333, 0.0687], ["N", 0.3333, 0.6667, 0.0687], ["N", 0.3333, 0.1667, 0.0687], ["N", 0.5, 0.5, 0.0687], ["N", 0.6667, 0.8333, 0.0687], ["N", 0.5, 0.0, 0.0687], ["N", 0.6667, 0.3333, 0.0687], ["N", 0.8333, 0.6667, 0.0687], ["N", 0.8333, 0.1667, 0.0687], ["Ga", 0.0, 0.5, 0.1103], ["Ga", 0.1667, 0.8333, 0.1103], ["Ga", 0.0, 0.0, 0.1103], ["Ga", 0.1667, 0.3333, 0.1103], ["Ga", 0.3333, 0.6667, 0.1103], ["Ga", 0.3333, 0.1667, 0.1103], ["Ga", 0.5, 0.5, 0.1103], ["Ga", 0.6667, 0.8333, 0.1103], ["Ga", 0.5, 0.0, 0.1103], ["Ga", 0.6667, 0.3333, 0.1103], ["Ga", 0.8333, 0.6667, 0.1103], ["Ga", 0.8333, 0.1667, 0.1103], ["N", 0.1667, 0.6667, 0.1239], ["N", 0.3333, 1.0, 0.1239], ["N", 0.1667, 0.1667, 0.1239], ["N", 0.3333, 0.5, 0.1239], ["N", 0.5, 0.8333, 0.1239], ["N", 0.5, 0.3333, 0.1239], ["N", 0.6667, 0.6667, 0.1239], ["N", 0.8333, 1.0, 0.1239], ["N", 0.6667, 0.1667, 0.1239], ["N", 0.8333, 0.5, 0.1239], ["N", 0.0, 0.8333, 0.1239], ["N", 1.0, 0.3333, 0.1239], ["Ga", 0.1667, 0.6667, 0.1655], ["Ga", 0.3333, 1.0, 0.1655], ["Ga", 0.1667, 0.1667, 0.1655], ["Ga", 0.3333, 0.5, 0.1655], ["Ga", 0.5, 0.8333, 0.1655], ["Ga", 0.5, 0.3333, 0.1655], ["Ga", 0.6667, 0.6667, 0.1655], ["Ga", 0.8333, 1.0, 0.1655], ["Ga", 0.6667, 0.1667, 0.1655], ["Ga", 0.8333, 0.5, 0.1655], ["Ga", 0.0, 0.8333, 0.1655], ["Ga", 1.0, 0.3333, 0.1655], ["N", 0.0, 0.5, 0.179], ["N", 0.1667, 0.8333, 0.179], ["N", 0.0, 0.0, 0.179], ["N", 0.1667, 0.3333, 0.179], ["N", 0.3333, 0.6667, 0.179], ["N", 0.3333, 0.1667, 0.179], ["N", 0.5, 0.5, 0.179], ["N", 0.6667, 0.8333, 0.179], ["N", 0.5, 0.0, 0.179], ["N", 0.6667, 0.3333, 0.179], ["N", 0.8333, 0.6667, 0.179], ["N", 0.8333, 0.1667, 0.179], ["Ga", 0.0, 0.5, 0.2206], ["Ga", 0.1667, 0.8333, 0.2206], ["Ga", 0.0, 0.0, 0.2206], ["Ga", 0.1667, 0.3333, 0.2206], ["Ga", 0.3333, 0.6667, 0.2206], ["Ga", 0.3333, 0.1667, 0.2206], ["Ga", 0.5, 0.5, 0.2206], ["Ga", 0.6667, 0.8333, 0.2206], ["Ga", 0.5, 0.0, 0.2206], ["Ga", 0.6667, 0.3333, 0.2206], ["Ga", 0.8333, 0.6667, 0.2206], ["Ga", 0.8333, 0.1667, 0.2206], ["N", 0.1667, 0.6667, 0.2342], ["N", 0.3333, 1.0, 0.2342], ["N", 0.1667, 0.1667, 0.2342], ["N", 0.3333, 0.5, 0.2342], ["N", 0.5, 0.8333, 0.2342], ["N", 0.5, 0.3333, 0.2342], ["N", 0.6667, 0.6667, 0.2342], ["N", 0.8333, 1.0, 0.2342], ["N", 0.6667, 0.1667, 0.2342], ["N", 0.8333, 0.5, 0.2342], ["N", 0.0, 0.8333, 0.2342], ["N", 1.0, 0.3333, 0.2342], ["H", 0.3333, 1.0, 0.2559], ["H", 0.1667, 0.1667, 0.2559], ["H", 0.3333, 0.5, 0.2559], ["H", 0.5, 0.8333, 0.2559], ["H", 0.6667, 0.6667, 0.2559], ["H", 0.6667, 0.1667, 0.2559], ["H", 0.8333, 0.5, 0.2559], ["H", 0.0, 0.8333, 0.2559], ["H", 1.0, 0.3333, 0.2559], ["O", 0.3475, 0.6629, 0.635], ["Sc", 0.9621, 0.4327, 0.8779], ["O", 0.0098, 0.6442, 0.7434], ["Sc", 0.4988, 0.6618, 0.6622], ["O", 0.9701, 0.5827, 0.9083], ["O", 0.4837, 0.9669, 0.9197], ["Sc", 0.6714, 0.4928, 0.6608], ["Sc", 0.9122, 0.2281, 0.9255], ["O", 0.6974, 0.3548, 0.6356], ["Sc", 0.0511, 0.9997, 0.7134], ["Sc", 0.9137, 0.6721, 0.7111], ["O", 0.6557, 0.8203, 0.962], ["Sc", 0.8149, 0.8319, 0.9357], ["Sc", 0.1363, 0.0311, 0.8224], ["O", 0.9858, 0.5111, 0.9607], ["O", 0.549, 0.0265, 0.8634], ["O", 0.2846, 0.6381, 0.7375], ["Sc", 0.4058, 0.8249, 0.886], ["Sc", 0.152, 0.6288, 0.9334], ["Sc", 0.6379, 0.6001, 0.8861], ["O", 0.3401, 0.169, 0.6328], ["O", 0.6501, 0.4745, 0.9125], ["O", 0.4952, 0.3375, 0.6803], ["Sc", 0.3114, 0.2101, 0.8778], ["O", 0.8657, 0.7744, 0.8963], ["Sc", 0.263, 0.4487, 0.8908], ["O", 0.9852, 0.9736, 0.9617], ["O", 0.6681, 0.874, 0.7514], ["O", 0.6663, 0.8361, 0.6375], ["Sc", 0.1177, 0.5562, 0.763], ["O", 0.8388, 0.165, 0.6366], ["Sc", 0.0644, 0.2877, 0.8319], ["O", 0.04, 0.8924, 0.8522], ["Sc", 0.7262, 0.0722, 0.835], ["O", 0.9742, 0.0996, 0.7423], ["O", 0.1575, 0.4654, 0.8565], ["O", 0.5405, 0.828, 0.6907], ["O", 0.2755, 0.2565, 0.7519], ["O", 0.8545, 0.0037, 0.688], ["O", 0.1988, 0.845, 0.6338], ["O", 0.3548, 0.4832, 0.6892], ["O", 0.1882, 0.1846, 0.6883], ["O", 0.3143, 0.1463, 0.9588], ["O", 0.8237, 0.6713, 0.9588], ["Sc", 0.0376, 0.7589, 0.8816], ["Sc", 0.3034, 0.9738, 0.9288], ["Sc", 0.7122, 0.8296, 0.7141], ["O", 0.0814, 0.1589, 0.8021], ["Sc", 0.1628, 0.618, 0.8295], ["O", 0.1251, 0.4303, 0.7963], ["Sc", 0.1266, 0.1131, 0.934], ["O", 0.4905, 0.2507, 0.7342], ["Sc", 0.8656, 0.9471, 0.7731], ["O", 0.2256, 0.8018, 0.9016], ["O", 0.7334, 0.1776, 0.7417], ["O", 0.2713, 0.3006, 0.9172], ["O", 0.1483, 0.6968, 0.7927], ["O", 0.8703, 0.8145, 0.7332], ["O", 0.1721, 0.9597, 0.7386], ["O", 0.8852, 0.2638, 0.847], ["Sc", 0.3975, 0.9879, 0.8292], ["Sc", 0.0146, 0.1723, 0.6584], ["O", 0.164, 0.0109, 0.9057], ["O", 0.4442, 0.1861, 0.9063], ["Sc", 0.1751, 0.6645, 0.6479], ["O", 0.7229, 0.1747, 0.6859], ["O", 0.3242, 0.7901, 0.8455], ["O", 0.0077, 0.6022, 0.8531], ["O", 0.3326, 0.1145, 0.8446], ["Sc", 0.9418, 0.9761, 0.875], ["O", 0.0584, 0.3748, 0.7377], ["Sc", 0.815, 0.5046, 0.9378], ["O", 0.4735, 0.4958, 0.9604], ["Sc", 0.6616, 0.0047, 0.6603], ["O", 0.4537, 0.985, 0.7444], ["O", 0.413, 0.9978, 0.6901], ["O", 0.817, 0.6634, 0.6343], ["Sc", 0.3739, 0.8222, 0.7145], ["O", 0.9731, 0.8748, 0.7934], ["O", 0.7926, 0.2854, 0.904], ["Sc", 0.3757, 0.3216, 0.7144], ["O", 0.516, 0.0084, 0.6343], ["O", 0.9879, 0.0041, 0.6345], ["O", 0.2607, 0.9882, 0.7947], ["O", 0.8527, 0.1834, 0.963], ["O", 0.1705, 0.312, 0.634], ["Sc", 0.4808, 0.6684, 0.9422], ["O", 0.6419, 0.3407, 0.9598], ["Sc", 0.341, 0.098, 0.7586], ["Sc", 0.5724, 0.1514, 0.7153], ["O", 0.7917, 0.0471, 0.7956], ["O", 0.4359, 0.445, 0.8741], ["O", 0.0055, 0.4963, 0.634], ["O", 0.501, 0.5036, 0.6359], ["O", 0.3073, 0.6452, 0.9622], ["Sc", 0.1189, 0.271, 0.7676], ["O", 0.2095, 0.672, 0.688], ["O", 0.1941, 0.8246, 0.9583], ["O", 0.9323, 0.0607, 0.9142], ["O", 0.5628, 0.0553, 0.8061], ["O", 0.0779, 0.4099, 0.9116], ["Sc", 0.4763, 0.3382, 0.9365], ["O", 0.0014, 0.8393, 0.685], ["O", 0.123, 0.1785, 0.8596], ["O", 0.0076, 0.3286, 0.6832], ["O", 0.3451, 0.6409, 0.9072], ["O", 0.8258, 0.4968, 0.6857], ["O", 0.6204, 0.7278, 0.9107], ["Sc", 0.0837, 0.8147, 0.7722], ["Sc", 0.8905, 0.2019, 0.7179], ["Sc", 0.8575, 0.8303, 0.6567], ["O", 0.6835, 0.6768, 0.6834], ["Sc", 0.5926, 0.1425, 0.898], ["O", 0.783, 0.9541, 0.8543], ["Sc", 0.3376, 0.3228, 0.6552], ["Sc", 0.188, 0.4928, 0.7046], ["Sc", 0.8499, 0.3525, 0.6608], ["Sc", 0.3554, 0.0171, 0.6523], ["Sc", 0.6324, 0.0222, 0.7696]]}, "structure_after_r2scan": {"lattice_angstrom": [[9.567, 5.524, 0.0], [-9.567, 5.524, 0.0], [0.0, 0.0, 47.091]], "sites_fractional": [["Ga", 0.0007, 0.5003, 0.5951], ["Ga", 0.173, 0.8403, 0.5947], ["Ga", 0.0039, 0.0053, 0.596], ["Ga", 0.1697, 0.3351, 0.5955], ["Ga", 0.3425, 0.6692, 0.5956], ["Ga", 0.3374, 0.1717, 0.594], ["Ga", 0.5056, 0.5057, 0.5963], ["Ga", 0.671, 0.8375, 0.5978], ["Ga", 0.5073, 0.0044, 0.5951], ["Ga", 0.6728, 0.3384, 0.5973], ["Ga", 0.8361, 0.6688, 0.5961], ["Ga", 0.8372, 0.1693, 0.5971], ["N", 0.1723, 0.6696, 0.583], ["N", 0.3405, 0.0053, 0.5816], ["N", 0.1694, 0.1687, 0.5814], ["N", 0.3373, 0.5012, 0.5822], ["N", 0.5059, 0.8369, 0.5824], ["N", 0.5069, 0.3396, 0.5826], ["N", 0.6697, 0.6719, 0.5825], ["N", 0.835, 0.0026, 0.5827], ["N", 0.673, 0.1725, 0.5826], ["N", 0.8371, 0.5041, 0.5819], ["N", 0.0041, 0.8373, 0.5828], ["N", 0.0027, 0.3343, 0.5823], ["Ga", 0.1675, 0.6668, 0.541], ["Ga", 0.3346, 0.0008, 0.5404], ["Ga", 0.1665, 0.1666, 0.5404], ["Ga", 0.3339, 0.4999, 0.5408], ["Ga", 0.5013, 0.8339, 0.5409], ["Ga", 0.5018, 0.3349, 0.541], ["Ga", 0.6669, 0.6677, 0.5411], ["Ga", 0.8329, 0.0002, 0.5412], ["Ga", 0.6681, 0.1681, 0.5411], ["Ga", 0.8334, 0.5005, 0.5408], ["Ga", 0.0001, 0.8338, 0.541], ["Ga", 0.9999, 0.3328, 0.5409], ["N", 0.0, 0.5, 0.5271], ["N", 0.1667, 0.8333, 0.5271], ["N", 0.0, 0.0, 0.5271], ["N", 0.1667, 0.3333, 0.5271], ["N", 0.3333, 0.6667, 0.5271], ["N", 0.3333, 0.1667, 0.5271], ["N", 0.5, 0.5, 0.5271], ["N", 0.6667, 0.8333, 0.5271], ["N", 0.5, 0.0, 0.5271], ["N", 0.6667, 0.3333, 0.5271], ["N", 0.8333, 0.6667, 0.5271], ["N", 0.8333, 0.1667, 0.5271], ["Ga", 0.0, 0.5, 0.4855], ["Ga", 0.1667, 0.8333, 0.4855], ["Ga", 0.0, 0.0, 0.4855], ["Ga", 0.1667, 0.3333, 0.4855], ["Ga", 0.3333, 0.6667, 0.4855], ["Ga", 0.3333, 0.1667, 0.4855], ["Ga", 0.5, 0.5, 0.4855], ["Ga", 0.6667, 0.8333, 0.4855], ["Ga", 0.5, 0.0, 0.4855], ["Ga", 0.6667, 0.3333, 0.4855], ["Ga", 0.8333, 0.6667, 0.4855], ["Ga", 0.8333, 0.1667, 0.4855], ["N", 0.1667, 0.6667, 0.4719], ["N", 0.3333, 1.0, 0.4719], ["N", 0.1667, 0.1667, 0.4719], ["N", 0.3333, 0.5, 0.4719], ["N", 0.5, 0.8333, 0.4719], ["N", 0.5, 0.3333, 0.4719], ["N", 0.6667, 0.6667, 0.4719], ["N", 0.8333, 1.0, 0.4719], ["N", 0.6667, 0.1667, 0.4719], ["N", 0.8333, 0.5, 0.4719], ["N", 0.0, 0.8333, 0.4719], ["N", 1.0, 0.3333, 0.4719], ["Ga", 0.1667, 0.6667, 0.4304], ["Ga", 0.3333, 1.0, 0.4304], ["Ga", 0.1667, 0.1667, 0.4304], ["Ga", 0.3333, 0.5, 0.4304], ["Ga", 0.5, 0.8333, 0.4304], ["Ga", 0.5, 0.3333, 0.4304], ["Ga", 0.6667, 0.6667, 0.4304], ["Ga", 0.8333, 1.0, 0.4304], ["Ga", 0.6667, 0.1667, 0.4304], ["Ga", 0.8333, 0.5, 0.4304], ["Ga", 0.0, 0.8333, 0.4304], ["Ga", 1.0, 0.3333, 0.4304], ["N", 0.0, 0.5, 0.4168], ["N", 0.1667, 0.8333, 0.4168], ["N", 0.0, 0.0, 0.4168], ["N", 0.1667, 0.3333, 0.4168], ["N", 0.3333, 0.6667, 0.4168], ["N", 0.3333, 0.1667, 0.4168], ["N", 0.5, 0.5, 0.4168], ["N", 0.6667, 0.8333, 0.4168], ["N", 0.5, 0.0, 0.4168], ["N", 0.6667, 0.3333, 0.4168], ["N", 0.8333, 0.6667, 0.4168], ["N", 0.8333, 0.1667, 0.4168], ["Ga", 0.0, 0.5, 0.3752], ["Ga", 0.1667, 0.8333, 0.3752], ["Ga", 0.0, 0.0, 0.3752], ["Ga", 0.1667, 0.3333, 0.3752], ["Ga", 0.3333, 0.6667, 0.3752], ["Ga", 0.3333, 0.1667, 0.3752], ["Ga", 0.5, 0.5, 0.3752], ["Ga", 0.6667, 0.8333, 0.3752], ["Ga", 0.5, 0.0, 0.3752], ["Ga", 0.6667, 0.3333, 0.3752], ["Ga", 0.8333, 0.6667, 0.3752], ["Ga", 0.8333, 0.1667, 0.3752], ["N", 0.1667, 0.6667, 0.3616], ["N", 0.3333, 1.0, 0.3616], ["N", 0.1667, 0.1667, 0.3616], ["N", 0.3333, 0.5, 0.3616], ["N", 0.5, 0.8333, 0.3616], ["N", 0.5, 0.3333, 0.3616], ["N", 0.6667, 0.6667, 0.3616], ["N", 0.8333, 1.0, 0.3616], ["N", 0.6667, 0.1667, 0.3616], ["N", 0.8333, 0.5, 0.3616], ["N", 0.0, 0.8333, 0.3616], ["N", 1.0, 0.3333, 0.3616], ["H", 0.3333, 1.0, 0.34], ["H", 0.1667, 0.1667, 0.34], ["H", 0.3333, 0.5, 0.34], ["H", 0.5, 0.8333, 0.34], ["H", 0.6667, 0.6667, 0.34], ["H", 0.6667, 0.1667, 0.34], ["H", 0.8333, 0.5, 0.34], ["H", 0.0, 0.8333, 0.34], ["H", 1.0, 0.3333, 0.34], ["Ga", 0.9903, 0.4963, 0.999], ["Ga", 0.1613, 0.8279, 0.9968], ["Ga", 0.9931, 0.991, 0.9983], ["Ga", 0.1471, 0.3223, 0.0004], ["Ga", 0.3169, 0.6572, 0.0003], ["Ga", 0.3252, 0.1641, 0.9988], ["Ga", 0.4918, 0.4981, 0.9996], ["Ga", 0.6615, 0.8297, 0.0006], ["Ga", 0.4957, 0.9957, 0.0055], ["Ga", 0.6566, 0.3317, 0.9977], ["Ga", 0.8266, 0.6622, 0.9988], ["Ga", 0.8434, 0.1675, 0.0035], ["N", 0.1558, 0.6631, 0.0136], ["N", 0.3291, 0.998, 0.0127], ["N", 0.1579, 0.1598, 0.0133], ["N", 0.3204, 0.4911, 0.0132], ["N", 0.4912, 0.8268, 0.0136], ["N", 0.4915, 0.3296, 0.0132], ["N", 0.6608, 0.663, 0.0139], ["N", 0.8295, 0.9959, 0.0138], ["N", 0.6675, 0.1651, 0.0112], ["N", 0.8234, 0.4945, 0.013], ["N", 0.9966, 0.8275, 0.0128], ["N", 0.9935, 0.3375, 0.0163], ["Ga", 0.1644, 0.6663, 0.0546], ["Ga", 0.3302, 0.9995, 0.055], ["Ga", 0.1654, 0.1658, 0.0546], ["Ga", 0.3315, 0.4983, 0.0547], ["Ga", 0.4988, 0.8309, 0.0556], ["Ga", 0.4988, 0.3331, 0.0544], ["Ga", 0.6665, 0.6654, 0.0549], ["Ga", 0.8336, 0.9987, 0.0554], ["Ga", 0.668, 0.1686, 0.0552], ["Ga", 0.8325, 0.4999, 0.0543], ["Ga", 0.9997, 0.8321, 0.0541], ["Ga", 0.0008, 0.3358, 0.0565], ["N", 0.0, 0.5, 0.0687], ["N", 0.1667, 0.8333, 0.0687], ["N", 0.0, 0.0, 0.0687], ["N", 0.1667, 0.3333, 0.0687], ["N", 0.3333, 0.6667, 0.0687], ["N", 0.3333, 0.1667, 0.0687], ["N", 0.5, 0.5, 0.0687], ["N", 0.6667, 0.8333, 0.0687], ["N", 0.5, 0.0, 0.0687], ["N", 0.6667, 0.3333, 0.0687], ["N", 0.8333, 0.6667, 0.0687], ["N", 0.8333, 0.1667, 0.0687], ["Ga", 0.0, 0.5, 0.1103], ["Ga", 0.1667, 0.8333, 0.1103], ["Ga", 0.0, 0.0, 0.1103], ["Ga", 0.1667, 0.3333, 0.1103], ["Ga", 0.3333, 0.6667, 0.1103], ["Ga", 0.3333, 0.1667, 0.1103], ["Ga", 0.5, 0.5, 0.1103], ["Ga", 0.6667, 0.8333, 0.1103], ["Ga", 0.5, 0.0, 0.1103], ["Ga", 0.6667, 0.3333, 0.1103], ["Ga", 0.8333, 0.6667, 0.1103], ["Ga", 0.8333, 0.1667, 0.1103], ["N", 0.1667, 0.6667, 0.1239], ["N", 0.3333, 1.0, 0.1239], ["N", 0.1667, 0.1667, 0.1239], ["N", 0.3333, 0.5, 0.1239], ["N", 0.5, 0.8333, 0.1239], ["N", 0.5, 0.3333, 0.1239], ["N", 0.6667, 0.6667, 0.1239], ["N", 0.8333, 1.0, 0.1239], ["N", 0.6667, 0.1667, 0.1239], ["N", 0.8333, 0.5, 0.1239], ["N", 0.0, 0.8333, 0.1239], ["N", 1.0, 0.3333, 0.1239], ["Ga", 0.1667, 0.6667, 0.1655], ["Ga", 0.3333, 1.0, 0.1655], ["Ga", 0.1667, 0.1667, 0.1655], ["Ga", 0.3333, 0.5, 0.1655], ["Ga", 0.5, 0.8333, 0.1655], ["Ga", 0.5, 0.3333, 0.1655], ["Ga", 0.6667, 0.6667, 0.1655], ["Ga", 0.8333, 1.0, 0.1655], ["Ga", 0.6667, 0.1667, 0.1655], ["Ga", 0.8333, 0.5, 0.1655], ["Ga", 0.0, 0.8333, 0.1655], ["Ga", 1.0, 0.3333, 0.1655], ["N", 0.0, 0.5, 0.179], ["N", 0.1667, 0.8333, 0.179], ["N", 0.0, 0.0, 0.179], ["N", 0.1667, 0.3333, 0.179], ["N", 0.3333, 0.6667, 0.179], ["N", 0.3333, 0.1667, 0.179], ["N", 0.5, 0.5, 0.179], ["N", 0.6667, 0.8333, 0.179], ["N", 0.5, 0.0, 0.179], ["N", 0.6667, 0.3333, 0.179], ["N", 0.8333, 0.6667, 0.179], ["N", 0.8333, 0.1667, 0.179], ["Ga", 0.0, 0.5, 0.2206], ["Ga", 0.1667, 0.8333, 0.2206], ["Ga", 0.0, 0.0, 0.2206], ["Ga", 0.1667, 0.3333, 0.2206], ["Ga", 0.3333, 0.6667, 0.2206], ["Ga", 0.3333, 0.1667, 0.2206], ["Ga", 0.5, 0.5, 0.2206], ["Ga", 0.6667, 0.8333, 0.2206], ["Ga", 0.5, 0.0, 0.2206], ["Ga", 0.6667, 0.3333, 0.2206], ["Ga", 0.8333, 0.6667, 0.2206], ["Ga", 0.8333, 0.1667, 0.2206], ["N", 0.1667, 0.6667, 0.2342], ["N", 0.3333, 1.0, 0.2342], ["N", 0.1667, 0.1667, 0.2342], ["N", 0.3333, 0.5, 0.2342], ["N", 0.5, 0.8333, 0.2342], ["N", 0.5, 0.3333, 0.2342], ["N", 0.6667, 0.6667, 0.2342], ["N", 0.8333, 1.0, 0.2342], ["N", 0.6667, 0.1667, 0.2342], ["N", 0.8333, 0.5, 0.2342], ["N", 0.0, 0.8333, 0.2342], ["N", 1.0, 0.3333, 0.2342], ["H", 0.3333, 1.0, 0.2559], ["H", 0.1667, 0.1667, 0.2559], ["H", 0.3333, 0.5, 0.2559], ["H", 0.5, 0.8333, 0.2559], ["H", 0.6667, 0.6667, 0.2559], ["H", 0.6667, 0.1667, 0.2559], ["H", 0.8333, 0.5, 0.2559], ["H", 0.0, 0.8333, 0.2559], ["H", 1.0, 0.3333, 0.2559], ["O", 0.3518, 0.6686, 0.6353], ["Sc", 0.9633, 0.4469, 0.878], ["O", 0.0141, 0.6624, 0.7432], ["Sc", 0.5027, 0.6703, 0.6631], ["O", 0.9691, 0.5982, 0.9093], ["O", 0.4766, 0.9821, 0.9222], ["Sc", 0.6748, 0.5008, 0.6612], ["Sc", 0.9499, 0.2904, 0.9329], ["O", 0.6995, 0.3613, 0.6359], ["Sc", 0.0537, 0.0122, 0.714], ["Sc", 0.9106, 0.6837, 0.7114], ["O", 0.6527, 0.8248, 0.9622], ["Sc", 0.8056, 0.8058, 0.9378], ["Sc", 0.1296, 0.0447, 0.8235], ["O", 0.9718, 0.4761, 0.9599], ["O", 0.5467, 0.048, 0.8661], ["O", 0.2882, 0.6534, 0.7382], ["Sc", 0.402, 0.8487, 0.8866], ["Sc", 0.1553, 0.6482, 0.9323], ["Sc", 0.6346, 0.5979, 0.8854], ["O", 0.3431, 0.1748, 0.6331], ["O", 0.6461, 0.4679, 0.9111], ["O", 0.4982, 0.3454, 0.6807], ["Sc", 0.2971, 0.214, 0.8796], ["O", 0.8652, 0.7902, 0.8977], ["Sc", 0.2713, 0.4712, 0.8897], ["O", 0.974, 0.9602, 0.9601], ["O", 0.6815, 0.9026, 0.7519], ["O", 0.6696, 0.8431, 0.6381], ["Sc", 0.1179, 0.5729, 0.7632], ["O", 0.8412, 0.1726, 0.6371], ["Sc", 0.054, 0.2975, 0.8314], ["O", 0.0322, 0.909, 0.8537], ["Sc", 0.7199, 0.0879, 0.8376], ["O", 0.9813, 0.1196, 0.7425], ["O", 0.154, 0.4759, 0.8562], ["O", 0.5467, 0.8379, 0.6914], ["O", 0.2838, 0.277, 0.7527], ["O", 0.8598, 0.0128, 0.6883], ["O", 0.204, 0.851, 0.6339], ["O", 0.3611, 0.4954, 0.69], ["O", 0.1922, 0.1969, 0.6886], ["O", 0.3082, 0.157, 0.9596], ["O", 0.815, 0.6527, 0.9597], ["Sc", 0.0313, 0.7727, 0.8817], ["Sc", 0.2914, 0.9916, 0.9292], ["Sc", 0.719, 0.8448, 0.7152], ["O", 0.0729, 0.1691, 0.8009], ["Sc", 0.1631, 0.6329, 0.8298], ["O", 0.1233, 0.4447, 0.7966], ["Sc", 0.1128, 0.139, 0.9373], ["O", 0.4951, 0.2652, 0.7347], ["Sc", 0.8752, 0.9766, 0.7752], ["O", 0.2201, 0.8223, 0.9018], ["O", 0.7387, 0.1987, 0.7429], ["O", 0.276, 0.3226, 0.9175], ["O", 0.1459, 0.7118, 0.7932], ["O", 0.8773, 0.8309, 0.734], ["O", 0.1781, 0.9799, 0.7395], ["O", 0.8788, 0.2823, 0.8485], ["Sc", 0.3931, 0.0048, 0.8298], ["Sc", 0.0178, 0.1815, 0.6591], ["O", 0.153, 0.0358, 0.9069], ["O", 0.4348, 0.1907, 0.9069], ["Sc", 0.1797, 0.6707, 0.648], ["O", 0.7278, 0.1837, 0.6868], ["O", 0.3216, 0.8074, 0.8461], ["O", 0.0072, 0.6154, 0.8539], ["O", 0.3235, 0.1245, 0.846], ["Sc", 0.945, 0.0032, 0.8785], ["O", 0.0612, 0.3923, 0.7383], ["Sc", 0.8056, 0.4867, 0.9359], ["O", 0.4762, 0.5053, 0.9609], ["Sc", 0.6644, 0.0133, 0.6612], ["O", 0.4589, 0.0005, 0.7451], ["O", 0.4216, 0.0092, 0.6902], ["O", 0.8201, 0.672, 0.6346], ["Sc", 0.3811, 0.8359, 0.7151], ["O", 0.9731, 0.8906, 0.7941], ["O", 0.7995, 0.3083, 0.9111], ["Sc", 0.3797, 0.3345, 0.7148], ["O", 0.5188, 0.0138, 0.6346], ["O", 0.99, 0.0122, 0.6349], ["O", 0.2597, 0.0046, 0.7957], ["O", 0.0283, 0.2369, 0.9683], ["O", 0.1735, 0.3191, 0.6343], ["Sc", 0.4763, 0.6756, 0.9425], ["O", 0.632, 0.3301, 0.9594], ["Sc", 0.3458, 0.1155, 0.7599], ["Sc", 0.5767, 0.1654, 0.716], ["O", 0.7921, 0.0668, 0.7984], ["O", 0.4367, 0.4602, 0.8732], ["O", 0.009, 0.5031, 0.6342], ["O", 0.5045, 0.5108, 0.6364], ["O", 0.2995, 0.6479, 0.9619], ["Sc", 0.1261, 0.2915, 0.7677], ["O", 0.221, 0.6855, 0.6878], ["O", 0.1856, 0.8274, 0.9583], ["O", 0.9515, 0.1262, 0.9144], ["O", 0.5609, 0.073, 0.8074], ["O", 0.0928, 0.4453, 0.9109], ["Sc", 0.4683, 0.3448, 0.9366], ["O", 0.0059, 0.8504, 0.6857], ["O", 0.1175, 0.1914, 0.8584], ["O", 0.0131, 0.3408, 0.6837], ["O", 0.3504, 0.6657, 0.9066], ["O", 0.8291, 0.5057, 0.686], ["O", 0.6145, 0.7104, 0.9129], ["Sc", 0.0839, 0.8319, 0.7724], ["Sc", 0.8942, 0.2181, 0.719], ["Sc", 0.8609, 0.8393, 0.6573], ["O", 0.6911, 0.6868, 0.6845], ["Sc", 0.5947, 0.1588, 0.902], ["O", 0.7828, 0.9782, 0.8583], ["Sc", 0.3406, 0.3294, 0.6556], ["Sc", 0.1937, 0.5068, 0.7053], ["Sc", 0.8535, 0.3614, 0.6614], ["Sc", 0.3594, 0.0236, 0.6527], ["Sc", 0.637, 0.0435, 0.7711]]}, "definitions": "The barrier for holes is the channel's valence edge less the insulator's, and that for electrons is the insulator's conduction edge less the channel's. By our own rule, the glass's valence edge passes over one filled level for every 20 anions, which in oxides usually puts it 0.2 to 0.7 eV under the highest, and with nitrogen can put it further. Its conduction edge passes over up to as many empty levels that are spread over fewer than ten atoms.", "notes_on_the_results": {"known_limit": "Against 12 measured cases on GaN and SiC, ten of this method's conduction edges were within about 0.8 eV, as often high as low. MgO's was about 3 eV too low, and that of an oxide of Al and Ti 1.5 eV too high. So a change in the barrier for electrons between insulators was no better than predicting none. "}, "run_times": ["r²SCAN and HSE06 on the channel's crystal (4 atoms): 11 s on 16 vCPUs (Intel Xeon).", "melt, quench and vibrations of the glass with PET-MAD, 6 runs (105 atoms): 959 to 2,937 s each on 4 vCPUs (AMD EPYC, Intel Xeon).", "r²SCAN relaxation of the glass in the DFT code, 6 runs (105 atoms): 75 to 466 s each on 16 vCPUs (AMD EPYC, Intel Xeon).", "levels of the glass in the DFT code, once with HSE06 and twice with dielectric-dependent PBE0, 6 runs (105 atoms): 253 to 497 s each on 16 vCPUs (AMD EPYC).", "melt and quench of the insulator on the channel with PET-MAD, 10 runs (287 atoms): 556 to 1,922 s each on 16 vCPUs (AMD EPYC, Intel Xeon).", "r²SCAN relaxation of the stack in the DFT code, 10 runs (377 atoms): 369 to 1,506 s each on 16 vCPUs (AMD EPYC, Intel Xeon)."]}